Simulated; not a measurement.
{"formula": "K2LiRhBr6", "space_group": "P-3m1", "property": "Bader charges", "method": {"name": "r²SCAN+rVV10, with Bader's analysis of the density", "program": "our DFT code", "known_error": "In our tests on over 100 crystals, our DFT code's and VASP's mean charges of an element differed by 0.01 e in the median, and by about 0.3 e at most, in perchlorates, where our DFT code's match a calculation with all the electrons."}, "notes": ["A Bader charge is not an oxidation state: in a salt it's usually smaller, and in an alloy it also counts how the atoms share the space.", "Our own script averages the atoms' charges, and gives any maximum of the density on a bond between two like atoms of a non-metal or metalloid to those atoms.", "The remaining notes are on the crystal's structure and ground state.", "In our tests on compounds of Rh, Ir, Pd, Pt or Au with oxygen or a halogen, the gap in r²SCAN+rVV10 was typically 30 to 50% narrower than HSE06's, which may itself be too wide."], "values": {"mean_charges_e": {"K": 0.88, "Li": 0.9, "Rh": 0.71, "Br": -0.56}, "mean_basin_volumes_Å3": {"K": 23.5, "Li": 3.6, "Rh": 14.4, "Br": 36.2}}, "structure": {"cell": {"a": 7.183, "c": 6.324}, "sites": [["K", "2d", "1/3", "2/3", 0.2992], ["Li", "1a", 0, 0, 0], ["Rh", "1b", 0, 0, 0.5], ["Br", "6i", 0.1634, 0.8366, 0.7293]], "relaxed_in": "r²SCAN+rVV10", "starting_structure": "a calculated one, made by putting other elements into a structure from the Materials Project or the Crystallography Open Database and relaxing it with the learned potential PET-OMat"}, "ground_state": {"method": "r²SCAN+rVV10", "program": "our DFT code", "energy_above_hull_meV_per_atom": 6, "magnetic_order": "none"}, "run_times": {"this_property": ["Our DFT code, r²SCAN+rVV10 single point with Bader charges (10 atoms, 162 k-points): 26 s on 4 vCPUs (Intel Xeon)."]}}